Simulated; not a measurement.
{"formula": "Cs2GeI4", "space_group": "I4/mmm", "property": "band gap", "method": {"name": "HSE06, without phonons or spin–orbit coupling, but for the values that name the coupling", "program": "dft", "known_error": "In our tests on 31 oxides and halides of Zn, Cd, Ga, In, Ge, Sn or Sb, HSE06's gap was nearly always narrower than the measured one, by 0.55 eV on average."}, "notes": ["The change that spin–orbit coupling makes to the gap is from HSE06 made self-consistent with it.", "If this is a halide perovskite, its gap with the coupling is far too narrow: in our tests by 0.5 eV with germanium, and in static cubic cells by 1.1 to 2.1 with tin and 1.5 with lead.", "Coordinates of k are in the reciprocal axes of the conventional cell."], "structure": {"cell": {"a": 5.828, "c": 18.968}, "sites": [["Cs", "4e", 0, 0, 0.3594], ["Ge", "2a", 0, 0, 0], ["I", "4c", 0, 0.5, 0], ["I", "4e", 0, 0, 0.1595]], "relaxed_in": "r²SCAN+rVV10", "starting_structure": "a calculated one from the Open Quantum Materials Database"}, "values": {"band_gap_eV": 1.35, "gap_type": "direct", "valence_top_at": "zone-boundary point k = (0.5, 0.5, 0)", "conduction_bottom_at": "zone-boundary point k = (0.5, 0.5, 0)", "least_direct_gap_eV": 1.35, "band_gap_with_spin_orbit_eV": 1.2, "least_direct_gap_with_spin_orbit_eV": 1.2}, "ground_state": {"method": "r²SCAN+rVV10", "program": "dft", "energy_above_hull_meV_per_atom": 14, "band_gap_eV": 1.04, "band_gap_with_spin_orbit_eV": 0.91, "magnetic_order": "none"}, "run_times": {"this_property": ["HSE06 single point with band energies (7 atoms, 75 k-points, bands at 3 k-points): 42 s on 16 vCPUs (Intel Xeon).", "HSE06 single point (7 atoms, 16 k-points): 19 s on 16 vCPUs (Intel Xeon).", "HSE06+SOC single point (7 atoms, 16 k-points): 18 s on 16 vCPUs (AMD EPYC).", "Together these used 21 vCPU-minutes."]}}